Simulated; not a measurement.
{"formula": "Ca2Pd4InGe3", "space_group": "P-4m2", "property": "plasma frequency and Fermi velocity", "method": {"name": "r²SCAN", "program": "The DFT code and BoltzTraP2 26.3.1", "known_error": "In our tests on 28 metals, its plasma frequencies missed the measured ones by 13% in the median and were mostly too high, most of all in the magnets Fe and FeSn, at 1.7 and 2.6 times the measured."}, "notes": ["BoltzTraP2 interpolated the bands from 1672 irreducible k-points. The sums over the Fermi surface are at 300 K, without spin–orbit coupling. The plasma frequency is Drude's, unscreened. All electrons are taken to have one mean free path λ, which isn't calculated. Correlations that make electrons heavier are left out."], "structure": {"cell": {"a": 4.273, "c": 10.667}, "sites": [["Ca", "2g", 0, 0.5, 0.2415], ["Pd", "1a", 0, 0, 0], ["Pd", "1b", 0.5, 0.5, 0], ["Pd", "2g", 0, 0.5, 0.6484], ["In", "1c", 0.5, 0.5, 0.5], ["Ge", "1d", 0, 0, 0.5], ["Ge", "2g", 0, 0.5, 0.8768]], "relaxed_in": "r²SCAN", "starting_structure": "a calculated one from the Alexandria database"}, "values": {"plasma_frequency_eV": 4.85, "rms_fermi_velocity_1e5_m_per_s": 6.12, "resistivity_times_mean_free_path_1e-16_ohm_m2": 13.2, "lowest_plasma_frequency_eV": 3.47, "highest_plasma_frequency_eV": 5.41, "resistivity_times_mean_free_path_along_best_axis_1e-16_ohm_m2": 10.4, "resistivity_times_mean_free_path_along_worst_axis_1e-16_ohm_m2": 28.7}, "ground_state": {"method": "r²SCAN", "program": "dft", "energy_above_hull_meV_per_atom": 39, "magnetic_order": "none"}, "notes_on_the_results": {"notes": ["The plasma frequency is 5.41 eV in the ab plane and 3.47 along c, with a root mean square of 4.85. On their own k-mesh, these sums have 0.47 states per eV and atom at the Fermi level.", "The resistivity times λ is 10.4 × 10⁻¹⁶ Ω m² in the ab plane and 28.7 along c, with a harmonic mean of 13.2."]}, "run_times": {"this_property": ["r²SCAN single point with band energies (10 atoms, 256 k-points, bands at 50 k-points): 31 s on 4 vCPUs (AMD EPYC).", "r²SCAN single point with band energies, 9 runs (10 atoms, 256 k-points): from 17 s (bands at 112 k-points) to 44 s (bands at 320 k-points) on 16 vCPUs (AMD EPYC), summing to 5.2 min.", "BoltzTraP2, band interpolation and Boltzmann transport, 5 runs (10 atoms): from 7 s (7 bands, 50 irreducible k-points) to 25 s (8 bands, 1,672 irreducible k-points) on 4 vCPUs (AMD EPYC), summing to 58 s.", "Together these used 89 vCPU-minutes."]}}